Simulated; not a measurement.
{"formula": "BaNbF7", "space_group": "P2_1/m", "property": "refractive index and optical absorption", "method": {"name": "r²SCAN by independent particles, moved to HSE06's gap, without excitons, local fields, phonons or spin–orbit coupling", "program": "dft", "known_error": "In our tests on 54 crystals with direct gaps over 1.2 eV, it missed the refractive index measured below the gap by 3% on average, while Abbe numbers were about a quarter too high, and absorption near the edge was often only half the measured."}, "notes": ["The onsets share the error of HSE06's gap. We have no test on such crystals, and in our tests on other compounds of early transition metals HSE06 was usually wider than the measured gap, mostly an edge of absorption, by 0.4 to 1.0 eV.", "Coordinates of k are in the reciprocal axes of the conventional cell.", "The remaining notes are on the crystal's structure and ground state.", "The gap of a halide in r²SCAN is typically 25 to 35% too narrow, by our tests."], "caution": "The crystal's structure or ground state is in some doubt; see the notes after the results.", "values": {"refractive_index_at_long_wavelengths": 1.59, "electronic_permittivity": 2.52, "refractive_index_at_589_nm": 1.6, "refractive_index_at_589_nm_by_polarisation": {"at 7° from a": 1.6, "along b": 1.6, "nearly perpendicular to the ab plane": 1.61}, "birefringence_at_long_wavelengths": 0.015, "birefringence_at_589_nm": 0.016, "abbe_number": 65, "onset_of_direct_absorption_at_1_per_μm_eV": 7.08, "onset_above_band_gap_eV": 0.12, "onset_of_direct_absorption_at_10_per_μm_eV": 7.6, "direct_absorption_at_589_nm_per_μm": 0, "efficiency_of_an_ideal_solar_cell_0.5_μm_thick_by_direct_absorption_percent": 0.0}, "structure": {"cell": {"a": 4.989, "b": 7.508, "c": 7.003, "beta": 94.12}, "sites": [["Ba", "2e", 0.0343, 0.25, 0.313], ["Nb", "2e", 0.4566, 0.25, 0.7832], ["F", "2e", 0.1582, 0.25, 0.9426], ["F", "2e", 0.5787, 0.25, 0.5182], ["F", "2e", 0.6254, 0.25, 0.0447], ["F", "4f", 0.1967, 0.0797, 0.6466], ["F", "4f", 0.3336, 0.5364, 0.2112]], "relaxed_in": "r²SCAN", "starting_structure": "a guess, made by putting other elements into a known structure and scaling its cell"}, "ground_state": {"method": "r²SCAN", "program": "dft", "energy_above_hull_meV_per_atom": 8, "magnetic_order": "none"}, "notes_on_the_results": {"notes": ["Every transition is moved up by 1.53 eV, which makes the least direct gap 7.03 eV, as in HSE06. The band gap in HSE06 is 6.96 eV, and without phonons nothing is absorbed between the two.", "The transition across r²SCAN's least direct gap, at the zone-boundary point k = (0, 0, 0.5), is weak: its Kane energy 2|p|²/m is 0.02 eV, as a mean over polarisations. The first transition at that point whose mean Kane energy is 1 eV or more lies 1.53 eV higher.", "Some polarisation reaches 1 per μm at 7.04 eV, and at 7.16 eV all of them do, a spread of 0.12 eV. The first polarisation lies along b and the last at 33° from a, 90° apart.", "Up to 14 eV, the mean ε₂, smoothed, has 5 peaks, of which the lowest in energy and the most prominent are 3.3 at 8.5 eV, 2.8 at 10.5 eV, 3.9 at 11.2 eV and 3.7 at 11.7 eV.", "The remaining notes are on the crystal's structure and ground state.", "The crystal lies 8 meV per atom above another structure of this formula, one built by analogy with a form of BaTaF₇, in space group Pa-3."]}, "run_times": {"this_property": ["HSE06 single point with band energies (18 atoms, 24 k-points, bands at 6 k-points): 25 s on 16 vCPUs (AMD EPYC).", "r²SCAN single point with independent-particle optics, 2 runs (18 atoms, 72 k-points): 19 s (1 k-point for the optics, 59 empty bands) and 9.0 min (80 empty bands) on 4 vCPUs (AMD EPYC).", "Together these used 44 vCPU-minutes."]}}